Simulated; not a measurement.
{"formula": "Y4RhSb", "space_group": "P2_1/m", "property": "magnetic ground state among collinear orders", "method": {"name": "r²SCAN", "program": "dft", "known_error": "On metals with no moment on V to Ni or in an f shell in our tests, it told rightly whether a magnet has a net moment or is an antiferromagnet in 4 of 7, gave moments to 7 of 18 that have no magnetic order, and made weak magnets' moments several times too large. Its competing phases and elements may have used any of our builds. Put on one zero, their energies agreed within 0.13 meV per atom in nine of ten, but about one magnetic run in fifty ended in another state."}, "notes": ["The values leave out spin–orbit coupling."], "values": {"magnetic_order": "none", "kind_of_order_is_decided_in_this_method": true, "net_moment_μB_per_formula_unit": 0.0}, "structure": {"cell": {"a": 6.147, "b": 6.604, "c": 8.575, "beta": 109.6}, "sites": [["Y", "2e", 0.0626, 0.25, 0.4009], ["Y", "2e", 0.1001, 0.25, 0.8882], ["Y", "4f", 0.4936, 0.5005, 0.2925], ["Rh", "2e", 0.7691, 0.25, 0.572], ["Sb", "2e", 0.6986, 0.25, 0.0452]], "relaxed_in": "r²SCAN", "starting_structure": "a calculated one from the Alexandria database"}, "ground_state": {"method": "r²SCAN", "program": "dft", "energy_above_hull_meV_per_atom": 78}, "notes_on_the_results": {"notes": ["No lower state came from starting with parallel or opposed spins. The first, coarse run had moments, which died in the relaxation."]}}